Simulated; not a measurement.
{"material": "amorphous Ge₁₃Se₈₇", "nominal_atomic_percent": {"Ge": 13.0, "Se": 87.0}, "how_its_cells_were_made": "A learned potential (a NEP) cooled 6 melts of about 100 atoms (starting temperature 1200 K) at 0.7 K/ps, under 0.3 GPa, and another, PET-MAD, annealed them. VASP, in r²SCAN+rVV10 without spin, then relaxed each glass's atoms and volume at 0 K. The melts were cooled under a load, which was chosen to bring six trial glasses near their measured densities. So fast a quench leaves more disorder than a real glass has, and the composition may really crystallise or unmix.", "cell": "Number 2 of 6. One cell's values scatter about the glass's.", "atoms_in_the_cell": {"Ge": 13, "Se": 87}, "structure": {"method": "A learned potential's quench, last relaxed in r²SCAN+rVV10 by our DFT code.", "cubic_cell_side_angstrom": 14.684, "positions_angstrom": {"Ge": [[10.71, 8.36, 2.39], [3.18, 8.7, 10.92], [1.47, 3.94, 8.03], [9.02, 6.58, 9.01], [1.04, 0.64, 12.38], [13.41, 12.83, 11.53], [3.92, 11.07, 9.11], [7.96, 14.31, 0.88], [7.88, 0.62, 12.15], [12.03, 9.73, 10.2], [10.19, 1.49, 0.04], [12.74, 11.1, 3.76], [7.65, 6.71, 1.61]], "Se": [[4.72, 8.95, 4.69], [1.23, 4.92, 2.63], [6.69, 8.45, 10.88], [0.35, 13.24, 13.25], [0.59, 6.67, 5.83], [3.89, 14.18, 2.55], [1.56, 4.12, 12.91], [2.86, 5.47, 14.39], [9.87, 10.07, 9.15], [9.75, 7.35, 11.17], [12.27, 2.49, 0.47], [11.4, 5.26, 6.6], [5.31, 7.08, 1.46], [0.3, 7.17, 9.5], [2.45, 5.42, 6.47], [1.53, 14.62, 2.48], [12.86, 8.24, 1.41], [4.62, 13.85, 6.91], [3.24, 0.42, 11.47], [14.24, 5.33, 4.14], [10.5, 7.38, 7.29], [3.52, 8.78, 8.57], [6.61, 10.79, 7.04], [6.83, 7.48, 8.73], [6.81, 1.69, 6.68], [4.76, 1.58, 2.0], [6.66, 3.47, 0.07], [6.35, 14.65, 13.85], [13.58, 5.62, 13.62], [14.25, 1.15, 10.54], [13.98, 10.25, 8.94], [6.51, 3.79, 11.11], [8.29, 5.14, 14.64], [3.5, 3.12, 8.95], [10.11, 13.76, 14.68], [8.5, 0.25, 5.92], [12.07, 7.39, 10.64], [3.38, 9.63, 0.18], [10.5, 10.29, 3.77], [9.46, 2.33, 12.64], [11.36, 4.21, 8.69], [12.27, 0.25, 11.45], [5.9, 12.58, 5.49], [12.71, 12.78, 5.46], [1.19, 7.6, 11.63], [10.42, 1.48, 6.48], [5.14, 3.9, 12.99], [2.95, 11.05, 11.29], [6.53, 1.55, 10.43], [10.65, 11.42, 7.38], [6.63, 3.26, 4.94], [12.21, 10.95, 12.26], [8.74, 13.27, 11.32], [1.21, 2.16, 14.21], [10.47, 6.24, 3.45], [14.12, 9.27, 4.42], [10.91, 2.67, 4.54], [8.16, 6.36, 3.9], [11.47, 0.77, 3.19], [6.23, 11.7, 9.12], [6.63, 11.05, 0.74], [13.39, 0.02, 4.31], [1.25, 10.42, 5.41], [1.38, 1.89, 3.73], [4.62, 6.83, 3.69], [9.0, 4.2, 8.85], [2.79, 12.45, 7.51], [0.02, 2.29, 7.09], [4.91, 7.43, 11.97], [4.84, 11.38, 13.97], [8.62, 1.7, 1.86], [1.14, 10.07, 14.59], [11.03, 13.4, 8.59], [2.9, 0.86, 9.21], [1.43, 6.74, 1.04], [14.58, 4.86, 9.57], [0.87, 11.68, 1.72], [2.97, 10.26, 3.82], [8.95, 8.56, 0.82], [12.36, 3.72, 13.07], [8.81, 13.98, 9.06], [12.33, 7.62, 13.87], [4.53, 2.89, 3.97], [14.24, 12.57, 9.29], [6.97, 12.76, 2.37], [1.67, 1.07, 5.97], [13.27, 12.11, 1.64]]}}, "density": {"method": "The volume that VASP's r²SCAN+rVV10 gave after the learned potential's quench.", "known_error": "It was about 4% under the measured density in 32 chalcogenide glasses and films.", "g_per_cm3": 4.1}, "thermal_conductivity": {"method": "Calculated by the harmonic theory of Allen and Feldman, in r²SCAN+rVV10 without spin, by our plane-wave PAW DFT code. That relaxed the cell's atoms again at its volume, to 0.003 eV/Å, and found its force constants by perturbation theory, at 300 eV and Γ. They were interpolated to 4×4×4 wavevectors, with the long-ranged forces of the Born charges. A mode's diffusivity sums its couplings to the others by the heat flux, and we gave that sum's delta function a Gaussian's standard deviation of 0.37 meV, which is four spacings of the lower half of the modes. The modes have Bose–Einstein statistics, and the structure is frozen at every temperature. Anharmonicity, the long free paths of sound waves, any electrons' heat and a film's interfaces are left out.", "known_error": "It usually reads low, and it failed its check on changes. For about 35 chalcogenide glasses and films at room temperature, it gave a median of about 0.75 of the measured value, and 0.6 to 1.15 for eight in ten. Most bulk selenides read about 0.7, as did Ge₂Sb₂Te₅, the best-measured film, while one laboratory's films and two Te-rich glasses mostly read high. It followed the changes among bulk Ge–Ga–Se glasses, but among like tellurides it did worse than assuming none. Other temperatures are unchecked, and many such glasses soften or crystallise below 600 K.", "at_300_k_w_per_m_k": 0.124, "along_x_y_and_z_at_300_k_w_per_m_k": [0.14, 0.125, 0.106], "by_temperature_w_per_m_k": {"100 K": 0.114, "150 K": 0.119, "200 K": 0.122, "250 K": 0.123, "300 K": 0.124, "400 K": 0.124, "500 K": 0.125, "600 K": 0.125}}, "dielectric_response": {"method": "Perturbation theory in r²SCAN+rVV10 by our DFT code, on one shifted k-point, with the ions' part from the harmonic modes at Γ. One soft mode can dominate that part in a cell.", "known_error": "These weren't checked against measurements, and defect levels in a quenched cell's gap can inflate them. In 99 chalcogenide cells the electronic constant was a median 6% above that of a method in VASP, and the static one 9%. In this cell, the program warned that the k-points may be too few for this response.", "electronic_dielectric_constant": 6.57, "static_dielectric_constant": 8.13, "mean_born_charges_e": {"Ge": 2.34, "Se": -0.35}}, "run_times": ["r²SCAN+rVV10 relaxation, perturbation theory with a field and Allen–Feldman sums in our DFT code (100 atoms): 1,217 s on 16 vCPUs (AMD EPYC)."]}